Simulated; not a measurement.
{"formula": "BaNi2Ga5", "space_group": "Immm", "property": "relaxed structure and formation energy", "method": {"name": "r²SCAN", "program": "dft", "known_error": "On alloys and other crystals with few anions or none in our tests, it missed measured formation enthalpies by 0.05 eV per atom and volumes by 1.5% on average. Its competing phases and elements may have used any of our builds. Put on one zero, their energies agreed within 0.13 meV per atom in nine of ten, but about one magnetic run in fifty ended in another state."}, "notes": ["A learned potential took the relaxation's first steps, and DFT finished it. No distortion of lower symmetry was looked for, except any that an order of spins or orbitals brings, so the crystal may be unstable against one.", "The hull is built from a list of measured and predicted phases of these elements, in the same method. Most of those were relaxed by a learned potential and then loosely by DFT, which in a few left the potential's cell as it was.", "In our tests the cohesive energies of 22 transition metals missed by 0.4 eV per atom on average, and a compound carries its elements' errors in proportion.", "The states at the Fermi level are averaged over about 0.1 eV.", "A label such as Ga1 counts that element's sites, in the structure's order.", "The formation energy is relative to bcc Ba, ferromagnetic fcc Ni and α-Ga.", "Our list of phases has no other structure of this formula, so none was compared."], "structure": {"cell": {"a": 4.072, "b": 6.973, "c": 10.238}, "sites": [["Ba", "2a", 0, 0, 0], ["Ni", "4j", 0.5, 0, 0.277], ["Ga", "2d", 0.5, 0, 0.5], ["Ga", "8l", 0, 0.1899, 0.3311]], "relaxed_in": "r²SCAN", "before_relaxation": {"source": "a calculated one from the Alexandria database", "space_group": "Immm", "cell": {"a": 4.129, "b": 7.071, "c": 10.273}, "sites": [["Ba", "2a", 0, 0, 0], ["Ni", "4j", 0.5, 0, 0.2753], ["Ga", "2d", 0.5, 0, 0.5], ["Ga", "8l", 0, 0.1907, 0.3332]]}}, "values": {"formation_energy_eV_per_atom": -0.453, "energy_above_hull_meV_per_atom": 29, "cohesive_energy_eV_per_atom": 3.65, "band_gap_eV": 0.0, "states_at_fermi_level_per_eV_per_atom": 0.28, "unenhanced_sommerfeld_coefficient_mJ_per_K2_per_mol_of_atoms": 0.66, "density_g_per_cm3": 6.89, "volume_Å3_per_atom": 18.17, "magnetic_order": "none", "dimensions_of_bonding": 3, "is_polar": false, "nearest_neighbours_Å": {"Ni–Ga": 2.28, "Ba–Ga": 3.44}, "neighbours": {"Ba": "14 Ga (8 at 3.44, 2 at 3.49 and 4 at 3.64 Å), 4 Ni at 3.49 Å and 2 Ba at 4.07 Å", "Ni": "7 Ga (1 at 2.28, 2 at 2.43 and 4 at 2.49 Å) and 2 Ba at 3.49 Å", "Ga1": "2 Ni at 2.28 Å (180° apart), 8 Ga at 2.98 Å and 2 Ba at 3.49 Å [distorted cuboctahedron]", "Ga2": "3 Ni (1 at 2.43 and 2 at 2.49 Å), 5 Ga (1 at 2.65, 2 at 2.76 and 2 at 2.98 Å) and 3 Ba (2 at 3.44 and 1 at 3.64 Å) [1 more Ga at 3.46 Å]"}, "lowest_mixture_of_other_formulas": [{"formula": "Ni2Ga3", "space_group": "P-3m1", "share_of_atoms": 0.625, "formation_energy_eV_per_atom": -0.426, "structure_is_from": "the Materials Project"}, {"formula": "BaGa2", "space_group": "P6/mmm", "share_of_atoms": 0.375, "formation_energy_eV_per_atom": -0.577, "structure_is_from": "the Materials Project"}], "energy_above_that_mixture_meV_per_atom": 29}, "notes_on_the_results": {"notes": ["The relaxed crystal is itself among the listed phases, one from Alexandria.", "No lower state came from starting with parallel spins."]}, "run_times": {"relaxation_and_ground_state": ["The learned potential PET-OMat, first guess at the structure, which DFT may not use (8 atoms): 6 s on 4 vCPUs (Intel Xeon).", "r²SCAN single point, 5 runs (8 atoms): from 5 s (288 k-points, light settings) to 20 s (576 k-points) on 4 vCPUs, summing to 65 s.", "r²SCAN relaxation, 2 runs (8 atoms): 28 s (576 k-points, 3 steps) and 40 s (288 k-points, 6 steps) on 4 vCPUs (Intel Xeon).", "r²SCAN single point with band energies (8 atoms, 288 k-points, bands at 244 k-points): 46 s on 4 vCPUs (Intel Xeon 6975P-C).", "Together these used 12 vCPU-minutes."]}}